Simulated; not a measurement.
{"formula": "Cs3GdO3", "space_group": "C2/m", "property": "Bader charges", "method": {"name": "r²SCAN+rVV10, with Bader's analysis of the density", "program": "our DFT code", "known_error": "In our tests on over 100 crystals, our DFT code's and VASP's mean charges of an element differed by 0.01 e in the median, and by about 0.3 e at most, in perchlorates, where our DFT code's match a calculation with all the electrons."}, "notes": ["A Bader charge is not an oxidation state: in a salt it's usually smaller, and in an alloy it also counts how the atoms share the space.", "Our own script averages the atoms' charges, and gives any maximum of the density on a bond between two like atoms of a non-metal or metalloid to those atoms.", "The remaining notes are on the crystal's structure and ground state.", "The gap in r²SCAN+rVV10 is typically 20 to 30% too narrow, by our tests.", "r²SCAN+rVV10 can choose the wrong magnetic order, or give one to a crystal that really has none."], "values": {"mean_charges_e": {"Cs": 0.78, "Gd": 1.91, "O": -1.42}, "mean_basin_volumes_Å3": {"Cs": 35.6, "Gd": 17.9, "O": 20.2}}, "structure": {"cell": {"a": 7.951, "b": 12.556, "c": 7.562, "beta": 100.7}, "sites": [["Cs", "4g", 0, 0.2062, 0], ["Cs", "4h", 0, 0.262, 0.5], ["Cs", "4i", 0.357, 0, 0.1472], ["Gd", "4i", 0.1757, 0, 0.6532], ["O", "4i", 0.1035, 0, 0.3544], ["O", "8j", 0.1955, 0.3608, 0.2303]], "relaxed_in": "r²SCAN+rVV10", "starting_structure": "a calculated one, made by putting other elements into a structure from the Materials Project or the Crystallography Open Database and relaxing it with the learned potential PET-OMat"}, "ground_state": {"method": "r²SCAN+rVV10", "program": "our DFT code", "energy_above_hull_meV_per_atom": 52, "magnetic_order": "antiferromagnetic"}, "notes_on_the_results": {"notes": ["The remaining notes are on the crystal's structure and ground state.", "Another structure of this formula, one built by analogy in space group P2_1/c, lies 14 meV per atom below the crystal."]}, "run_times": {"this_property": ["Our DFT code, r²SCAN+rVV10 single point with Bader charges (14 atoms, 5×5×5 k-mesh, spin-polarised): 84 s on 16 vCPUs (Intel Xeon)."]}}